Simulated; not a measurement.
{"formula": "SrNbVO6", "space_group": "P3", "property": "surface energy and band edges", "of": {"face": "(0 1 -1 1)", "terminations": ["2 O, with Nb at 0.68 Å beneath it as cut", "O, with O at 0.17 Å and V at 0.76 Å beneath it as cut"]}, "method": {"name": "r²SCAN on a slab", "program": "dft"}, "notes": ["The cut breaks 5.6 Sr–O (2.51 to 2.55 Å), 2.8 Nb–O (2.14 Å) and 2.8 V–O (2.07 Å) bonds per nm², for the two new faces together.", "The slab's two sides differ, so its energy and stress are their means, and any pair of numbers is in the order of the terminations.", "The slab is bare and stoichiometric. A learned potential (PET-OMat) chose its cut.", "The remaining notes are on the crystal's structure and ground state.", "In our tests on thirteen oxides of pentavalent V, the gap in r²SCAN was from 13% narrower than the measured one to 30% wider, and more often wider."], "caution": "Some of these results are doubtful; see the notes after them.", "values": {"mean_surface_energy_J_per_m2": null, "ionisation_energy_eV": null, "electron_affinity_eV": null}, "structure": {"cell": {"a": 5.161, "c": 5.337}, "sites": [["Sr", "1a", 0, 0, 0], ["Nb", "1b", "1/3", "2/3", 0.4476], ["V", "1c", "2/3", "1/3", 0.5534], ["O", "3d", 0.3841, 0.0158, 0.2974], ["O", "3d", 0.3946, 0.3824, 0.704]], "relaxed_in": "r²SCAN", "starting_structure": "a calculated one from the Alexandria database", "slab": {"atoms": 45, "thickness_A": 17.1, "surface_cell": {"a": 5.16, "b": 7.42, "gamma": 110.3}}}, "ground_state": {"method": "r²SCAN", "program": "dft", "energy_above_hull_meV_per_atom": 47, "magnetic_order": "none"}, "notes_on_the_results": {"notes": ["As cut, the slab has an electric field inside, from a polar cut or from charge that passes between its sides, and it wasn't relaxed. Another termination of this face needn't have one. Such a field tilts a slab's levels, and makes its energy depend on its thickness. So its figures are unreliable, and none is given as a value."], "on_the_method": {"known_error": "None applies, since it gives no value."}}, "run_times": {"this_property": ["The learned potential PET-OMat, first guess at the structure, which DFT may not use (9 atoms): 7 s on 4 vCPUs (AMD EPYC).", "The learned potential PET-OMat, screening and relaxations of candidate slabs, 5 runs (at most 128 atoms): from 2.0 min (1 face) to 8.5 min (12 faces) on 16 vCPUs, summing to 18 min.", "r²SCAN single point, 11 runs (cell with vacuum): from 15 s (54 atoms, 6 k-points) to 52 s (81 atoms, 9 k-points) on 16 vCPUs, summing to 5.9 min.", "r²SCAN single point, 6 runs: from 11 s (9 atoms, 96 k-points) to 48 s (36 atoms, 6 k-points, cell with vacuum) on 4 vCPUs, summing to 1.9 min.", "r²SCAN relaxation in a fixed cell, 4 runs (cell with vacuum): from 16 s (36 atoms, 6 k-points, 7 steps) to 1.7 min (90 atoms, 8 k-points, 10 steps) on 16 vCPUs (AMD EPYC), summing to 3.4 min.", "r²SCAN single point with band energies, 2 runs (cell with vacuum): 59 s (54 atoms, 12 k-points, bands at 29 k-points) and 84 s (90 atoms, 8 k-points, bands at 22 k-points) on 16 vCPUs (AMD EPYC).", "r²SCAN single point with band energies (9 atoms, 4×4×4 k-mesh, bands at 1 k-point): 6 s on 4 vCPUs (AMD EPYC).", "HSE06 single point with band energies (9 atoms, 4×4×4 k-mesh, bands at 3 k-points): 17 s on 16 vCPUs (AMD EPYC).", "HSE06 single point, 2 runs (6 k-points, cell with vacuum): 92 s (54 atoms) and 97 s (36 atoms) on 16 vCPUs.", "Together these used 8.9 vCPU-hours.", "These runs were for 6 cuts of its faces together."]}}